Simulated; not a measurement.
{"formula": "ScCoRhSn", "space_group": "F-43m", "property": "Mössbauer parameters", "of": {"nucleus": "119Sn"}, "method": {"name": "r²SCAN", "program": "dft", "known_error": "In our tests its isomer shifts missed 27 measured ones by 0.12 mm/s on average, and its splittings were typically a quarter off, and too large for tin(II)."}, "notes": ["The parameters are for atoms at rest. Velocities are for the γ ray of 23.87 keV. The splitting has the sign of eQVzz, for the excited level's tabulated quadrupole moment Q of −132 mb (Stone, IAEA, INDC(NDS)-0833, 2021).", "The hyperfine field rests on the calculated magnetic order, leaves out its orbital and dipolar parts, and isn't given as a value. At Sb in Pd₂MnSb it was 15% too large (Phys. Rev. C 13, OSTI 7362589).", "The isomer shift is against CaSnO₃ or SnO₂, from the density at the nucleus by a straight line that is fitted to the measured shifts of 27 sites. How well it ranks similar crystals hasn't been tested.", "Spin–orbit coupling is left out, which can move the gradients at and beside Sn. In our tests it moved some heavy elements' by next to nothing, and Bi's in Bi₂Se₃ by over half.", "The gradients are those of the magnetic state, whose order, uneven filling of the orbitals or slight distortion can give a site a gradient or an asymmetry that the structure's symmetry forbids.", "The remaining notes are on the crystal's structure and ground state.", "r²SCAN puts the magnetic metals Cr, Fe and Co too low in energy beside many of their compounds, so one that has been made can seem unstable, most of all where that element is among its competing phases.", "r²SCAN can give a metal moments that are too large, or that the real one lacks, and can choose the wrong order."], "caution": "The crystal's structure or ground state is in some doubt; see the notes after the results.", "values": {"sites": {"Sn": {"isomer_shift_mm_per_s": 1.28, "quadrupole_splitting_mm_per_s": 0.0, "Vzz_1e21_V_per_m2": 0.016, "asymmetry": 0, "Vzz_axis": "along ⟨100⟩", "contact_hyperfine_field_T": null}}}, "structure": {"cell": {"a": 6.336}, "sites": [["Sc", "4a", 0, 0, 0], ["Co", "4c", 0.25, 0.25, 0.25], ["Rh", "4d", 0.75, 0.75, 0.75], ["Sn", "4b", 0.5, 0.5, 0.5]], "relaxed_in": "r²SCAN", "starting_structure": "a calculated one from the Open Quantum Materials Database"}, "ground_state": {"method": "r²SCAN", "program": "dft", "energy_above_hull_meV_per_atom": 15, "magnetic_order": "antiferromagnetic"}, "notes_on_the_results": {"notes": ["At Sn the calculation gives a contact hyperfine field of zero.", "By Löwdin's projections, Sn's valence shell holds 1.33 s and 3.21 p electrons, of which the p orbital along the axis of Vzz holds 1.07 electrons, and the two across it 1.07 each on average. These counts move charge from anions to cations, so they compare only between sites with like neighbours, and to about 0.03 electron. In our tests an imbalance of under 0.2 electron followed the gradient poorly. In a few test crystals an s electron was worth about +3.6 mm/s of shift, and a p electron −0.4.", "The structure's symmetry would allow no gradient at Sn, but the magnetic order, or a distortion too slight to be shown, breaks that symmetry.", "The remaining notes are on the crystal's structure and ground state.", "In its magnetic order, a distortion strains the crystal by up to 0.2%, which is averaged out in the structure that is given."]}, "run_times": {"this_property": ["r²SCAN single point with electric field gradients, 2 runs (8 atoms, spin-polarised): 30 s (1,372 k-points) and 60 s (2,916 k-points) on 16 vCPUs (AMD EPYC).", "r²SCAN single point (8 atoms, 720 k-points, spin-polarised): 53 s on 4 vCPUs (AMD EPYC).", "Together these used 28 vCPU-minutes."]}}